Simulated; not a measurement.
{"formula": "BaPd2In2", "space_group": "I4/mmm", "property": "electric field gradients and quadrupole couplings", "method": {"name": "r²SCAN", "program": "our DFT code", "known_error": "In our tests on 74 crystals, 83 quadrupole couplings of various elements lay typically 10% from the measured ones, and within 25% four times in five, though small ones can be far off."}, "notes": ["The gradients are for atoms at rest. Vzz is the tensor's principal value of largest size. A coupling is the size of eQVzz/h, for the isotope's tabulated quadrupole moment Q (Stone, IAEA, INDC(NDS)-0833, 2021). A site's number counts its element's sites in the structure's order.", "Spin–orbit coupling is left out, which can move the gradients at and beside In. In our tests it moved some heavy elements' by next to nothing, and Bi's in Bi₂Se₃ by over half."], "caution": "Some of these results are doubtful; see the notes after them.", "structure": {"cell": {"a": 4.796, "c": 21.566}, "sites": [["Ba", "4e", 0, 0, 0.1317], ["Pd", "4d", 0, 0.5, 0.25], ["Pd", "4e", 0, 0, 0.4345], ["In", "4c", 0, 0.5, 0], ["In", "4e", 0, 0, 0.3083]], "relaxed_in": "r²SCAN", "starting_structure": "a calculated one from the Alexandria database"}, "values": {"sites": {"Ba": {"Vzz_1e21_V_per_m2": 0.38, "asymmetry": 0.0, "isotope": "137Ba", "quadrupole_coupling_size_MHz": 2.19, "highest_NQR_line_MHz": 1.09}, "Pd1": {"Vzz_1e21_V_per_m2": 9.01, "asymmetry": 0.0, "isotope": "105Pd", "quadrupole_coupling_size_MHz": 144, "highest_NQR_line_MHz": 43.1}, "Pd2": {"Vzz_1e21_V_per_m2": -6.07, "asymmetry": 0.0, "isotope": "105Pd", "quadrupole_coupling_size_MHz": 96.9, "highest_NQR_line_MHz": 29.1}, "In1": {"Vzz_1e21_V_per_m2": 13.4, "asymmetry": 0.91, "Vzz_axis": "at right angles to c", "isotope": "115In", "quadrupole_coupling_size_MHz": 251, "highest_NQR_line_MHz": 38.9}, "In2": {"Vzz_1e21_V_per_m2": -7.87, "asymmetry": 0.0, "Vzz_axis": "along c (towards a neighbouring Pd)", "isotope": "115In", "quadrupole_coupling_size_MHz": 147, "highest_NQR_line_MHz": 24.5}}}, "ground_state": {"method": "r²SCAN", "program": "our DFT code", "energy_above_hull_meV_per_atom": 33, "magnetic_order": "none"}, "notes_on_the_results": {"notes": ["By Löwdin's projections, In1's p orbital along the axis of Vzz holds 0.58 electrons, and the two across it 0.71 each on average; In2's p orbital along the axis of Vzz holds 0.77 electrons, and the two across it 0.64 each on average. These counts move charge from anions to cations, so they compare only between sites with like neighbours, and to about 0.03 electron. In our tests an imbalance of under 0.2 electron followed the gradient poorly.", "The gradient at Pd1 and Pd2 is what is left of large parts that cancel. In our repeats of gradients over 0.3 × 10²¹ V/m² that passed our other checks, our DFT code's and VASP's sizes differed by over a quarter at 3 of 36 sites of Pd and 12 of 55 of Pt.", "At Ba, Pd1 and Pd2, a coarser mesh of k-points may change the gradient by up to a quarter, or by 0.04 × 10²¹ V/m² where it is small.", "Where the asymmetry is near 1, Vzz's sign and axis say little.", "The remaining notes are on the crystal's structure and ground state.", "Another structure of this formula, one from Alexandria in space group P4/nmm, lies 15 meV per atom below the crystal."]}, "run_times": {"this_property": ["Our DFT code, r²SCAN single point with electric field gradients, 2 runs (10 atoms): 16 s (800 k-points) and 28 s (1,600 k-points) on 16 vCPUs (Intel Xeon).", "Our DFT code, r²SCAN single point (10 atoms, 512 k-points): 51 s on 4 vCPUs (Intel Xeon).", "Together these used 15 vCPU-minutes."]}}